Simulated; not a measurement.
{"formula": "IrPtCu2", "space_group": "R-3m", "property": "orbital make-up of the electronic states", "method": {"name": "r²SCAN, with Löwdin's projections of the states", "program": "our DFT code", "known_error": "In our tests on 61 crystals, our DFT code and VASP agreed within 0.05 eV on a centre and 1 point on a share nine times in ten, but another choice of orbitals often changes a share by 10 to 60% of itself, and typically moves a centre by 0.1 eV, or by 0.3 for an early metal's d and 0.7 for a metal's p."}, "notes": ["Our DFT code projects the states on free atoms' orbitals, made orthogonal by Löwdin's method, and our own script averages over energy, so counts and shares are approximate.", "A shell's centre is the mean energy of the middle 80% of its filled states, over all its element's atoms, and its marks are the means around their 10% and 90% points. Its count includes its share of the bonds, so a formally empty shell has one too.", "Energies are from the Fermi level, and states are counted down to −12 eV. A shell may have gaps between its marks, so its centre is a mean and needn't be a level. Weight in a distant band can pull a mark far out, and the centre too.", "Densities of states are of both spins, and are converged to about 5%, except beside narrow peaks and in dips. Those at the Fermi level are averaged over about 0.1 eV, so beside a steep edge they take in its tail.", "The rest of the states lies in shells that aren't named, such as most elements' outer s, or in no orbital, as between the atoms. Most metals' empty p shells aren't projected on, so their neighbours' counts and shares take in part of that weight.", "These states are calculated without spin–orbit coupling, which would split Ir 5d and Pt 5d."], "caution": "The crystal's structure or ground state is in some doubt; see the notes after the results.", "values": {"filled_shells": {"Ir 5d": {"electrons_per_atom": 8.0, "centre_eV": -3.23, "lower_mark_eV": -6.0, "upper_mark_eV": -0.5}, "Pt 5d": {"electrons_per_atom": 9.1, "centre_eV": -3.62, "lower_mark_eV": -6.2, "upper_mark_eV": -0.9}, "Cu 3d": {"electrons_per_atom": 9.7, "centre_eV": -2.61, "lower_mark_eV": -4.4, "upper_mark_eV": -1.2}}, "states_at_the_fermi_level_per_eV_per_atom": 0.89, "mean_states_per_eV_per_atom_in_ranges_from_the_fermi_level": {"−1.5 to 0 eV": 1.2, "−0.3 to 0 eV": 0.97, "0 to 0.3 eV": 0.61, "0 to 1.5 eV": 0.41}, "shares_at_the_fermi_level_percent": {"Ir 5d": 48, "Pt 5d": 21, "Cu 3d": 20, "the rest": 11}, "states_at_the_fermi_level_per_eV_per_atom_of_its_element": {"Ir 5d": 1.69, "Pt 5d": 0.75, "Cu 3d": 0.36}}, "structure": {"cell": {"a": 2.692, "c": 25.557}, "sites": [["Ir", "3a", 0, 0, 0], ["Pt", "3b", 0, 0, 0.5], ["Cu", "6c", 0, 0, 0.2509]], "relaxed_in": "r²SCAN", "starting_structure": "a calculated one from the Alexandria database"}, "ground_state": {"method": "r²SCAN", "program": "our DFT code", "energy_above_hull_meV_per_atom": 87, "magnetic_order": "ferromagnetic", "kind_of_order_is_decided_in_this_method": false}, "notes_on_the_results": {"notes": ["Within 1.5 eV of the Fermi level the density of states, per eV and atom and averaged over about 0.1 eV, is highest (1.83) at −1.40 eV. Within 1.5 eV of the Fermi level it is lowest (0.32) at +1.40 eV.", "The remaining notes are on the crystal's structure and ground state.", "The magnetic order is undecided, since the lowest states are too close to rank with confidence. DFT often gives a metal weak moments that the real one lacks, so this one's may not be real.", "The moments vanish in a run with spin–orbit coupling, so the magnetic order that is given may exist only without it."]}, "run_times": {"this_property": ["Our DFT code, r²SCAN single point with density of states, 3 runs (4 atoms, 28×28×28 k-mesh for the density of states, spin-polarised): from 49 s (15×15×15 k-mesh) to 81 s (23×23×23 k-mesh) on 16 vCPUs (AMD EPYC), summing to 3.2 min."]}}